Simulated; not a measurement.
{"formula": "Ca6Ni2Au", "space_group": "Immm", "property": "Bader charges", "method": {"name": "r²SCAN, with Bader's analysis of the density", "program": "our DFT code", "known_error": "In our tests on over 100 crystals, our DFT code's and VASP's mean charges of an element differed by 0.01 e in the median, and by about 0.3 e at most, in perchlorates, where our DFT code's match a calculation with all the electrons."}, "notes": ["Sites are numbered by element in the order of the structure's list, and are given only where an element's atoms differ by 0.05 e or more.", "A Bader charge is not an oxidation state: in a salt it's usually smaller, and in an alloy it also counts how the atoms share the space.", "Our own script averages the atoms' charges, and gives any maximum of the density on a bond between two like atoms of a non-metal or metalloid to those atoms.", "Electrons between the atoms, as in an electride, count as an atom's unless the density has a maximum there.", "The values leave out spin–orbit coupling."], "values": {"mean_charges_e": {"Ca": 1.16, "Ni": -1.86, "Au": -2.37}, "charges_of_unlike_sites_e": {"Ca1": 1.13, "Ca2": 1.14, "Ca3": 1.2, "Ni1": -1.78, "Ni2": -1.93, "Au1": -2.34, "Au2": -2.41}, "mean_basin_volumes_Å3": {"Ca": 18.3, "Ni": 34.7, "Au": 53.3}, "electrons_outside_the_atoms_per_formula_unit": 0.85}, "structure": {"cell": {"a": 9.609, "b": 9.891, "c": 10.369}, "sites": [["Ca", "8l", 0, 0.3026, 0.2248], ["Ca", "8m", 0.1953, 0, 0.1745], ["Ca", "8n", 0.2882, 0.3203, 0], ["Ni", "4g", 0, 0.1181, 0], ["Ni", "4i", 0, 0, 0.3901], ["Au", "2b", 0, 0.5, 0.5], ["Au", "2d", 0.5, 0, 0.5]], "relaxed_in": "r²SCAN", "starting_structure": "a calculated one from the Alexandria database"}, "ground_state": {"method": "r²SCAN", "program": "our DFT code", "energy_above_hull_meV_per_atom": 81, "magnetic_order": "none"}, "notes_on_the_results": {"notes": ["The density has maxima away from the nuclei, whose 0.85 electrons per formula unit belong to no atom.", "The basins leave out 6% of the cell, where the density is under 0.001 electrons per bohr³ or belongs to no atom."]}, "run_times": {"this_property": ["Our DFT code, r²SCAN single point with Bader charges (18 atoms, 192 k-points): 36 s on 16 vCPUs (Intel Xeon)."]}}